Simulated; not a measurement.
{"formula": "Mg2AgAu3", "space_group": "P4/mmm", "property": "relaxed structure and formation energy", "method": {"name": "r²SCAN", "program": "dft", "known_error": "On alloys and other crystals with few anions or none in our tests, it missed measured formation enthalpies by 0.05 eV per atom and volumes by 1.5% on average. Its competing phases and elements may have used any of our builds. Put on one zero, their energies agreed within 0.13 meV per atom in nine of ten, but about one magnetic run in fifty ended in another state."}, "notes": ["A learned potential took the relaxation's first steps, and DFT finished it. No distortion of lower symmetry was looked for, except any that an order of spins or orbitals brings, so the crystal may be unstable against one.", "The values with spin–orbit coupling rest on a further run, with no atom moved. All the others leave it out.", "The hull is built from a list of measured and predicted phases of these elements, in the same method. Most of those were relaxed by a learned potential and then loosely by DFT, which in a few left the potential's cell as it was.", "In our tests the cohesive energies of 22 transition metals missed by 0.4 eV per atom on average, and a compound carries its elements' errors in proportion.", "The states at the Fermi level are averaged over about 0.1 eV.", "A label such as Au1 counts that element's sites, in the structure's order.", "The formation energy is relative to hcp Mg, fcc Ag and fcc Au.", "Our list of phases has no other structure of this formula, so none was compared."], "structure": {"cell": {"a": 3.313, "c": 9.542}, "sites": [["Mg", "2g", 0, 0, 0.3304], ["Ag", "1a", 0, 0, 0], ["Au", "1d", 0.5, 0.5, 0.5], ["Au", "2h", 0.5, 0.5, 0.1736]], "relaxed_in": "r²SCAN", "before_relaxation": {"source": "a calculated one from the Alexandria database", "space_group": "P4/mmm", "cell": {"a": 3.387, "c": 9.417}, "sites": [["Mg", "2g", 0, 0, 0.33], ["Ag", "1a", 0, 0, 0], ["Au", "1d", 0.5, 0.5, 0.5], ["Au", "2h", 0.5, 0.5, 0.1744]]}}, "values": {"formation_energy_eV_per_atom": -0.435, "energy_above_hull_meV_per_atom": 9, "cohesive_energy_eV_per_atom": 3.19, "band_gap_eV": 0.0, "states_at_fermi_level_per_eV_per_atom": 0.27, "unenhanced_sommerfeld_coefficient_mJ_per_K2_per_mol_of_atoms": 0.63, "density_g_per_cm3": 11.85, "volume_Å3_per_atom": 17.45, "magnetic_order": "none", "formation_energy_with_spin_orbit_eV_per_atom": -0.436, "band_gap_with_spin_orbit_eV": 0.0, "states_at_fermi_level_with_spin_orbit_per_eV_per_atom": 0.27, "dimensions_of_bonding": 3, "is_polar": false, "nearest_neighbours_Å": {"Mg–Au": 2.78, "Ag–Au": 2.87}, "neighbours": {"Mg": "8 Au (4 at 2.78 and 4 at 2.85 Å), 1 Ag at 3.15 Å and 5 Mg (1 at 3.24 and 4 at 3.31 Å)", "Ag": "8 Au at 2.87 Å, 2 Mg at 3.15 Å and 4 Ag at 3.31 Å", "Au1": "8 Mg at 2.85 Å and 6 Au (2 at 3.11 and 4 at 3.31 Å)", "Au2": "4 Mg at 2.78 Å, 4 Ag at 2.87 Å and 6 Au (1 at 3.11 and 5 at 3.31 Å)"}, "lowest_mixture_of_other_formulas": [{"formula": "Mg2Au3", "space_group": "I4/mmm", "share_of_atoms": 0.833, "formation_energy_eV_per_atom": -0.533, "structure_is_from": "Alexandria"}, {"formula": "Ag", "share_of_atoms": 0.167}], "energy_above_that_mixture_meV_per_atom": 9}, "notes_on_the_results": {"notes": ["The relaxed crystal is itself among the listed phases, one from Alexandria.", "No lower state came from starting with parallel spins."]}, "run_times": {"relaxation_and_ground_state": ["The learned potential PET-MAD, first guess at the structure, which DFT may not use (6 atoms): 11 s on 4 vCPUs (Intel Xeon).", "r²SCAN single point, 5 runs (6 atoms): from 7 s (100 k-points, spin-polarised) to 14 s (864 k-points) on 4 vCPUs (AMD EPYC), summing to 49 s.", "r²SCAN relaxation (6 atoms, 384 k-points, 5 steps): 12 s on 4 vCPUs (AMD EPYC).", "r²SCAN relaxation (6 atoms, 864 k-points, 6 steps): 10 s on 16 vCPUs (AMD EPYC).", "r²SCAN single point with band energies (6 atoms, 432 k-points, bands at 205 k-points): 17 s on 4 vCPUs (AMD EPYC).", "r²SCAN single point with density of states (6 atoms, 243 k-points, 1,944-point k-mesh for the density of states): 10 s on 4 vCPUs (AMD EPYC).", "r²SCAN+SOC single point with density of states (6 atoms, 243 k-points, 1,944-point k-mesh for the density of states): 18 s on 16 vCPUs (AMD EPYC).", "Together these used 14 vCPU-minutes."]}}